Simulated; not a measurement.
{"formula": "Zn2TeS", "space_group": "Cm", "property": "point defect", "of": {"defect": "N on S's site", "site": ["S", "2a", 0.1784, 0, 0.0482]}, "method": {"name": "r²SCAN supercell at one k-point, searched from several starting structures in PBEsol, corrected for its size, and set against HSE06's band edges", "program": "VASP 6.6.1, with our DFT code for the band edges and the permittivity, and pydefect 0.10.1 for the correction", "known_error": "Twenty-four acceptors' levels were 0.26 eV from measured ones on average, and mostly too deep; formation energies were 0.5 eV off for Schottky and Frenkel pairs, nearly all in halides, and a like calculation of neutral oxygen vacancies was 0.8 eV off."}, "notes": ["Charges from +1 to −1 were calculated, in a supercell of 48 atoms whose images lie 10.7 Å apart. There, at one mean-value k-point, away from Γ, VASP relaxed eleven defect structures with PBEsol, and then, with r²SCAN, the best at each charge that the defect held. A relaxation stops, often at its first step in the second functional, once it is predicted to gain under 4 meV more in the first or 8 meV in the second, and that gain is counted. One that runs out of steps may have up to 50 meV left. The size correction (after Kumagai and Oba) uses a static permittivity of 9.8 to 10.2 by axis. Of two sites it is on the one that is lowest at a charge of −1, by 0.01 eV in PBEsol. Its other charges were started only there, and on another site its levels may differ.", "Only the nearest neighbours are listed, so longer bonds may be left out.", "The remaining notes are on the crystal's structure and ground state.", "The gap in r²SCAN is typically 20 to 30% too narrow, by our tests."], "caution": "Some of these results are doubtful; see the notes after them.", "values": {"host_band_gap_eV": 2.1, "stable_charges": [0, -1], "transition_levels": [{"charges": "0/-1", "above_valence_band_eV": 0.05, "below_conduction_band_eV": 2.06, "kind": "shallow acceptor"}], "formation_energy_with_fermi_level_at_valence_band_top_eV": {"0": 2.24, "-1": 2.29}, "formation_energy_with_fermi_level_in_mid_gap_eV": 1.24, "growth_for_these_energies": {"favours_the_defect": "most", "chemical_potentials_from_elements_at_0_K_eV": {"N": -1.03, "S": -1.96}, "in_equilibrium_with": ["the phases into which the crystal would decompose, in its place", "N₂ gas at 1000 K and 1 bar", "elemental Zn", "solid ZnS from the Materials Project"]}}, "structure": {"cell": {"a": 13.464, "b": 4.078, "c": 7.037, "beta": 100.39}, "sites": [["Zn", "2a", 0, 0, 0], ["Zn", "2a", 0.2278, 0, 0.748], ["Zn", "2a", 0.4718, 0, 0.4433], ["Zn", "2a", 0.7437, 0, 0.2031], ["Te", "2a", 0.4256, 0, 0.7915], ["Te", "2a", 0.6692, 0, 0.5256], ["S", "2a", 0.1784, 0, 0.0482], ["S", "2a", 0.921, 0, 0.275]], "relaxed_in": "r²SCAN", "starting_structure": "a calculated one from the Alexandria database"}, "ground_state": {"method": "r²SCAN", "program": "our DFT code", "energy_above_hull_meV_per_atom": 50, "magnetic_order": "none"}, "notes_on_the_results": {"notes": ["Aligned by the mean electrostatic potential, HSE06's valence-band top lies 0.29 eV below r²SCAN's, and its conduction-band bottom 0.19 eV above r²SCAN's, whose gap is 1.62 eV with the supercell's settings. These values leave out spin–orbit coupling, which narrows the ground state's gap by 0.10 eV. Unless it is said below, a deep level stays put while those edges move, so its depth changes by that edge's shift.", "The level (0/−1) is shallow: no deeper state of its hole was found by a search that began in PBEsol, and a hydrogen-like model with a calculated band mass of 0.34 free-electron masses binds it by roughly 0.046 eV.", "At a charge of −1, it has 4 Zn at 1.96 to 1.99 Å, where S had 4 Zn at 2.33 to 2.40 Å.", "These energies put the crystal 50 meV per atom above its competing phases of other formulas, so it is taken as level with them, which narrows the chemical potentials' range or fixes them.", "With the Fermi level at the valence-band top, the formation energy is 3.64 eV at a charge of +1. By these runs that charge is never stable, and in a larger cell the defect may not keep it.", "N₂ is taken as no richer than at 1000 K and 1 bar, and all else is at 0 K. No growth is in equilibrium with so unstable a crystal. Its own atoms' chemical potentials are on average 0.05 eV higher than those that are used, and one element's may be many times that, which would shift the formation energies, but not the levels."]}, "run_times": {"this_property": ["Our DFT code, r²SCAN single point (8 atoms, 60 k-points): 5 s on 4 vCPUs (Intel Xeon 6975P-C).", "Our DFT code, HSE06 single point with band energies (8 atoms, 64 k-points, bands at 1 k-point): 79 s on 16 vCPUs (AMD EPYC).", "Our DFT code, r²SCAN single point with band energies (8 atoms, 96 k-points, bands at 4 k-points): 18 s on 4 vCPUs (Intel Xeon Platinum 8488C).", "Our DFT code, r²SCAN DFPT Γ-point phonons, permittivity and Born charges with their ground state (8 atoms, 80 k-points, 640-point k-mesh for the density and further k-points of its own for the field's response): 95 s on 16 vCPUs (AMD EPYC).", "pydefect, finite-size charge corrections, 10 runs: 2 to 3 s each on 4 vCPUs (AMD EPYC), summing to 22 s.", "Its runs, timed or not, include those on the perfect crystal, and any on an element, but not those behind its hull of competing phases."]}}